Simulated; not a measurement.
{"step": "RhF6* + Si* → RhF5* + SiF*", "face": "Rh(111)", "about": "Part of a network of reactions for the thermal atomic layer deposition of Rh on itself. The slab was cut from the crystal at rev-vdW-DF2's lattice (a = 3.811 Å), and is 6.6 Å thick, with its lowest 50% of atoms held. In rev-vdW-DF2's tests of this slab with Cl, CO and an adatom, a finer k-mesh than the energies' moved an energy of adsorption by up to 0.01 eV (0.6%), a wider cell (where the site was the same) by 0.04 eV (2.1%), and more held layers by 0.06 eV (3.0%), where the percentages are of those energies' mean size. The clean slab has no moment in rev-vdW-DF2, but r²SCAN+rVV10 has a magnetic state that is 3 meV an atom lower, which isn't used.", "method": "Plane-wave PAW DFT in our DFT code. rev-vdW-DF2 made the structures and vibrations, from starts that learned potentials proposed, and r²SCAN+rVV10, optB88-vdW and RPBE are single points on those structures. optB88-vdW is close kin to rev-vdW-DF2, so their agreement shows little, and RPBE has no dispersion, so it binds large fragments too weakly. A star marks what is adsorbed. Each fragment is alone in its cell on a clean face, where a film that grows is crowded and rough. Energies are electronic, with no zero-point energy unless they say so. The slab is Rh64, with its lowest 32 atoms held, in a cell of 1.01 nm² by 25 Å, with a dipole correction. Its k-mesh is 2×2 shifted for structures and 3×3 shifted for energies, which are extrapolated from a Gaussian smearing of 0.2 eV. Each energy had a search for lower electronic states. rev-vdW-DF2's also tested for a magnet, and the other methods have spin only where it found one. Wavenumbers are with the slab held still, so by the reduced mass the stretch of a bond to one of its atoms is too low, by up to about half where that atom is much the lighter. Reactants and products are each at their lowest found, and apart, from runs that aren't among those timed here. For a metal complex that any cycle doses, a whole silane, H2, O2, O3 and N2O, that is only among the forms in which it lands from the gas. Atoms count as bonded within 1.22 times the sum of their covalent radii plus 0.1 Å, and hollows of different stacking aren't told apart.", "search": "The learned potential PET-MAD began 18 scans and 40 guesses with the bonds half made, and refined the lowest, which it also tried at 24 other places. Another learned potential climbed from 32 copies of the lowest tops. DFT tried 4 of the lowest paths, and a lower one may exist. Moves between sites and conformers are taken to be faster than the step. One calculator jumped between all these structures, which is the likely cause of any warning on its trajectory's energy.", "known_errors": ["Against 15 barriers of small molecules on Ru, Rh, Ir and NiAl, derived from measurements (three are those of functionals that match molecular beams, one of them RPBE), the mean absolute error was 0.41 eV (46% of the mean size) in rev-vdW-DF2, 0.50 (55%) in r²SCAN+rVV10, 0.35 (39%) in optB88-vdW and 0.16 (18%) in RPBE. On average rev-vdW-DF2 put the 7 from the gas 0.56 eV (77%) too low, the 5 splittings on the surface 0.29 eV (31%) too low and the 3 recombinations 0.28 eV (22%) too high. In rev-vdW-DF2, 29 differences between them of over 0.2 eV (0.87 on average) were 58% off, and 86% had the right sign. So rev-vdW-DF2 missed our pass mark (0.2 eV and 25%, with differences under 50% off and 85% right in sign). RPBE met it. Trends between faces are barely tested. No measured case had a halogen, a precursor or a large ligand, or was on Mo or a silicide.", "In all 26 whole reactions that were checked against tabulated enthalpies (of metal halides, carbonyls and RuO₄), all four methods put the way from the gaseous precursor to the film too far uphill, by a mean 1.6 to 1.9 eV a molecule (47% to 57% of the mean size). Their spread doesn't show this error, and how it's shared among the steps is unknown.", "A random 162 steps were searched again on PET-MAD alone, about three times as hard and from another seed. In rev-vdW-DF2 its top was over 0.1 eV lower (about 14% of a typical barrier) in 24, and that much higher in 11. Only 10 of the lower ones were converged saddles that lead to the products, and those were at most 0.5 eV lower.", "As a test of the program alone, VASP made r²SCAN+rVV10 single points on the same structures for 1099 steps of smaller fragments without spin. Its barriers differed from our DFT code's by a mean 0.004 eV (0.6% of their mean size), and by at most 0.03."], "outcome": "The top is a saddle that was converged on DFT's forces, with a negative curvature along its mode. DFT relaxations from its two sides gave the structures before and after it. Those could stop at 0.05 eV/Å, so either may be a shelf and no true minimum.", "top_above_the_reactants_eV": {"rev-vdW-DF2": -0.05, "r²SCAN+rVV10": -0.01, "optB88-vdW": -0.08, "RPBE": 0.11, "range": "0.19 eV, of values near zero (0.07 eV without RPBE)"}, "reaction_energy_eV": {"rev-vdW-DF2": -2.97, "r²SCAN+rVV10": -3.36, "optB88-vdW": -2.92, "RPBE": -2.65, "range": "0.71 eV, 24% of their mean size (0.44 eV without RPBE)", "signs": "agree"}, "rates": {"about": "By transition-state theory, at kT/h over the highest in free energy of the top and the two sides, with no tunnelling, diffusion or count of equivalent paths. Where two fragments meet, a constant is per site, and is to be multiplied by both coverages. The adsorbate's atoms vibrate harmonically on a rigid slab, with imaginary modes and those under 50 cm⁻¹ raised to that, which understates the entropy of what is loosely bound.", "°C": [200, 300, 400], "forward": {"rev-vdW-DF2_zero_point_change_to_the_top_eV": -0.01, "rev-vdW-DF2_prefactor_over_the_top_at_300_°C_per_s": "2.2e+12", "log10_rate_constant_per_s": {"rev-vdW-DF2": [13.0, 12.9, 12.8], "r²SCAN+rVV10": [12.6, 12.6, 12.6], "optB88-vdW": [13.0, 13.1, 13.0], "RPBE": [11.3, 11.5, 11.6], "range": [1.7, 1.6, 1.4], "range_without_RPBE": [0.4, 0.5, 0.4]}}, "backward": {"rev-vdW-DF2_zero_point_change_to_the_top_eV": -0.02, "rev-vdW-DF2_prefactor_over_the_top_at_300_°C_per_s": "4.0e+12", "log10_rate_constant_per_s": {"rev-vdW-DF2": [-18.3, -12.9, -9.1], "r²SCAN+rVV10": [-22.9, -16.7, -12.3], "optB88-vdW": [-17.7, -12.2, -8.5], "RPBE": [-16.6, -11.5, -7.9], "range": [6.3, 5.2, 4.4], "range_without_RPBE": [5.2, 4.5, 3.8]}}}, "in_rev-vdW-DF2": {"apart": {"RhF6*": "F to 1 Rh (×3)", "Si*": "Si to 3 Rh", "RhF5*": "Rh to 2 Rh; F to 1 Rh (×4)", "SiF*": "Si to 3 Rh"}, "along_the_path": {"before": {"eV_against_the_top_on_the_structures_mesh": -0.06, "parting_Rh1–F2_Å": 1.88, "forming_F2–Si8_Å": 3.65, "bonded": "F to 1 Rh (×3); Si to 3 Rh"}, "top": {"eV_against_the_top_on_the_structures_mesh": 0.0, "parting_Rh1–F2_Å": 1.93, "forming_F2–Si8_Å": 2.71, "bonded": "F to 1 Rh (×3); Si to 3 Rh"}, "after": {"eV_against_the_top_on_the_structures_mesh": -1.8, "parting_Rh1–F2_Å": 4.12, "forming_F2–Si8_Å": 1.59, "bonded": "F to 1 Rh (×3); Si to 3 Rh"}}, "at_the_top": {"bonds_to_the_slab_Å": {"F4–Rh(s)": [2.12], "F6–Rh(s)": [2.04], "F7–Rh(s)": [2.04], "Si8–Rh(s)": [2.3, 2.33, 2.38]}, "own_bonds_Å": {"Rh1–F2": 1.93, "Rh1–F3": 1.87, "Rh1–F4": 2.04, "Rh1–F5": 1.87, "Rh1–F6": 2.0, "Rh1–F7": 2.01}, "bader_charge_e": -0.49, "bader_charges_e": {"Rh1": 1.83, "F2": -0.55, "F3": -0.48, "F4": -0.59, "F5": -0.48, "F6": -0.59, "F7": -0.59, "Si8": 0.95}, "work_function_eV": {"clean": 5.43, "with_it": 7.4}, "d_band_centre_of_the_bonded_atoms_when_clean_eV": -1.77, "moment_of_the_cell_μB": 0.77, "largest_move_of_a_slab_atom_Å": 0.11, "wavenumbers_cm-1": "65i 39 57 71 93 124 149 172 184 202 205 207 221 235 295 317 320 356 370 449 469 501 606 623", "structure_Å": "Rh1 0.00 0.00 3.19; F2 -1.43 -1.16 3.74; F3 1.28 -0.77 4.32; F4 1.41 1.09 2.21; F5 -0.37 1.39 4.39; F6 0.46 -1.53 1.99; F7 -1.37 0.90 2.04; Si8 -2.41 -2.71 1.74; Rh(s) 1.56 1.09 0.09; Rh(s) 0.23 -1.27 -0.02; Rh(s) -1.17 1.10 0.01; Rh(s) -3.88 -3.60 0.10; Rh(s) -1.09 -3.64 0.06; Rh(s) -2.52 -1.19 0.02"}}, "notes": ["RhF6* is taken as it lands from the gas, with no full bond from its Rh to the slab. A form with one may be much lower, and may be the one in which it lands on another face.", "In rev-vdW-DF2, optB88-vdW the top lies below the reactants or the products, so the barrier is only the rise to the higher of those."], "doubts": ["Some of these results are doubtful; see the notes after them."], "notes_on_the_results": {"doubts": ["RhF6* has a moment, but r²SCAN+rVV10 would make the whole slab a magnet. So that method ran without spin, and its energy includes rev-vdW-DF2's change with spin, of -0.07 eV.", "The top has a moment, but r²SCAN+rVV10 would make the whole slab a magnet. So that method ran without spin, and its energy includes rev-vdW-DF2's change with spin, of -0.03 eV."]}, "run_times": ["a search for a fragment's poses with the learned potential PET-MAD (71 atoms): 843 s on 16 vCPUs (AMD EPYC).", "a search for a step's saddles with the learned potential PET-MAD (72 atoms): 1,721 s on 16 vCPUs (AMD EPYC).", "rev-vdW-DF2 search for a saddle and its ends in our DFT code, with the learned potential PET-MAD choosing the steps, 2 runs (72 atoms): 981 to 3,246 s each on 16 vCPUs (AMD EPYC, Intel Xeon).", "rev-vdW-DF2 relaxation of a slab in our DFT code (64 atoms): 27 s on 16 vCPUs (AMD EPYC).", "rev-vdW-DF2 single point on a slab in our DFT code, with a search for lower electronic states, 4 runs (64 to 72 atoms): 18 to 538 s each on 16 vCPUs (AMD EPYC, Intel Xeon).", "r²SCAN+rVV10 single point on a slab in our DFT code, with a search for lower electronic states, 2 runs (64 to 72 atoms): 101 to 476 s each on 16 vCPUs (AMD EPYC, Intel Xeon).", "optB88-vdW single point on a slab in our DFT code, with a search for lower electronic states, 2 runs (64 to 72 atoms): 40 to 389 s each on 16 vCPUs (AMD EPYC, Intel Xeon).", "RPBE single point on a slab in our DFT code, with a search for lower electronic states, 2 runs (64 to 72 atoms): 29 to 234 s each on 16 vCPUs (AMD EPYC).", "searches for saddles and their ends with a learned potential, and not DFT (72 atoms): 7 s on one shared H100.", "rev-vdW-DF2 force constants of an adsorbate by finite differences in our DFT code, 2 runs (72 atoms): 1,044 to 1,633 s each on 16 vCPUs (Intel Xeon)."]}